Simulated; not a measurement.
{"formula": "Ba2Ir2ZnSn3", "space_group": "Cm", "property": "Mössbauer parameters", "of": {"nucleus": "119Sn"}, "method": {"name": "r²SCAN", "program": "dft", "known_error": "In our tests its isomer shifts missed 27 measured ones by 0.12 mm/s on average, and its splittings were typically a quarter off, and too large for tin(II)."}, "notes": ["The parameters are for atoms at rest. Velocities are for the γ ray of 23.87 keV. The splitting has the sign of eQVzz, for the excited level's tabulated quadrupole moment Q of −132 mb (Stone, IAEA, INDC(NDS)-0833, 2021). A site's number counts its element's sites in the structure's order.", "The isomer shift is against CaSnO₃ or SnO₂, from the density at the nucleus by a straight line that is fitted to the measured shifts of 27 sites. How well it ranks similar crystals hasn't been tested.", "Spin–orbit coupling is left out, which can move the gradients at and beside Ir and Sn. In our tests it moved some heavy elements' by next to nothing, and Bi's in Bi₂Se₃ by over half.", "Where the asymmetry is near 1, the signs and Vzz's axis say little."], "structure": {"cell": {"a": 12.279, "b": 4.413, "c": 7.671, "beta": 90.27}, "sites": [["Ba", "2a", 0, 0, 0], ["Ba", "2a", 0.1051, 0, 0.5101], ["Ir", "2a", 0.262, 0, -0.0001], ["Ir", "2a", 0.8274, 0, 0.4965], ["Zn", "2a", 0.7441, 0, 0.8101], ["Sn", "2a", 0.3763, 0, 0.7], ["Sn", "2a", 0.3827, 0, 0.3047], ["Sn", "2a", 0.7158, 0, 0.1858]], "relaxed_in": "r²SCAN", "starting_structure": "a calculated one from the Open Quantum Materials Database"}, "values": {"sites": {"Sn1": {"isomer_shift_mm_per_s": 1.76, "quadrupole_splitting_mm_per_s": -0.45, "Vzz_1e21_V_per_m2": 4.8, "asymmetry": 0.88, "Vzz_axis": "along a"}, "Sn2": {"isomer_shift_mm_per_s": 1.9, "quadrupole_splitting_mm_per_s": -0.87, "Vzz_1e21_V_per_m2": 9.8, "asymmetry": 0.66, "Vzz_axis": "at 87° to its shortest bond (to Ir)"}, "Sn3": {"isomer_shift_mm_per_s": 1.83, "quadrupole_splitting_mm_per_s": -1.11, "Vzz_1e21_V_per_m2": 13.4, "asymmetry": 0.11, "Vzz_axis": "along a"}}, "mean_isomer_shift_mm_per_s": 1.83}, "ground_state": {"method": "r²SCAN", "program": "dft", "energy_above_hull_meV_per_atom": 40, "magnetic_order": "none"}, "notes_on_the_results": {"notes": ["By Löwdin's projections, Sn1's valence shell holds 1.40 s and 2.99 p electrons, of which the p orbital along the axis of Vzz holds 1.03 electrons, and the two across it 0.98 each on average; Sn2's valence shell holds 1.39 s and 2.66 p electrons, of which the p orbital along the axis of Vzz holds 0.84 electrons, and the two across it 0.91 each on average; Sn3's valence shell holds 1.40 s and 2.77 p electrons, of which the p orbital along the axis of Vzz holds 0.85 electrons, and the two across it 0.96 each on average. These counts move charge from anions to cations, so they compare only between sites with like neighbours, and to about 0.03 electron. In our tests an imbalance of under 0.2 electron followed the gradient poorly. In a few test crystals an s electron was worth about +3.6 mm/s of shift, and a p electron −0.4."]}, "run_times": {"this_property": ["r²SCAN single point with electric field gradients, 2 runs (8 atoms): 34 s (960 k-points) and 68 s (1,920 k-points) on 16 vCPUs (AMD EPYC).", "r²SCAN single point (8 atoms, 480 k-points): 28 s on 16 vCPUs (AMD EPYC).", "Together these used 35 vCPU-minutes."]}}